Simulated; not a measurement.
{"formula": "FrU(PO4)2", "space_group": "P-3m1", "property": "refractive index and optical absorption", "method": {"name": "r²SCAN+U by independent particles, moved to HSE06's gap, without excitons, local fields, phonons or spin–orbit coupling", "program": "dft", "known_error": "We have no test on magnets, and in our tests on 54 other crystals with direct gaps over 1.2 eV, it missed the refractive index measured below the gap by 3% on average."}, "notes": ["In a magnet one shift for all transitions is crude, and those within an ion's own shell, which colour many such crystals, are missing. With uranium, spin–orbit coupling could lower the edge by anything from almost nothing to about 1.2 eV, and no value from this spectrum is corrected for that. If p, d or f levels of uranium form a band edge, spin–orbit coupling mixes them, which can brighten a weak or forbidden transition, though not one that parity forbids, and can shrink the spread between polarisations. r²SCAN+U misplaces the f levels of uranium, so the transitions from or to them are unreliable.", "Spin–orbit coupling, which is left out, splits a partly filled f shell, and may change the gap and this spectrum markedly.", "The onsets share the error of HSE06's gap. We have no test on such magnets, and in our tests on four magnetic dioxides of actinides HSE06 missed the measured gap by 0.3 eV on average.", "The remaining notes are on the crystal's structure and ground state.", "Nearly all the compounds of Fr from which the hull is built are copies of like elements' compounds, so a missing competing phase is likelier than usual.", "The ground state's moments on uranium are the spins alone, without the orbital moments that spin–orbit coupling brings. The real moments on uranium, and their order, may be quite different, or they may vanish.", "In our tests on UO₂, CeO₂ and CeF₃, the gap in r²SCAN+U was about 1 to 3 eV too narrow (against the measured gaps in Chen and Kaltsoyannis, J. Phys. Chem. C 126, 11426, 2022; Lukens et al., Chemical Science, 2023; and Itoh et al., Journal of Luminescence, 2009).", "With spin–orbit coupling a gap in r²SCAN+U is usually too narrow, so it needn't be nearer the real one than the gap without.", "r²SCAN+U can choose the wrong magnetic order, or give one to a crystal that really has none."], "caution": "The crystal's structure or ground state is in some doubt; see the notes after the results.", "values": {"refractive_index_at_long_wavelengths": 1.67, "electronic_permittivity": 2.78, "refractive_index_at_589_nm": 1.7, "refractive_index_at_589_nm_by_polarisation": {"across c": 1.69, "along c": 1.71}, "birefringence_at_long_wavelengths": 0.016, "birefringence_at_589_nm": 0.015, "abbe_number": 26, "onset_of_direct_absorption_at_1_per_μm_eV": 4.32, "onset_above_band_gap_eV": 0.31, "onset_of_direct_absorption_at_10_per_μm_eV": 4.5, "direct_absorption_at_589_nm_per_μm": 0, "efficiency_of_an_ideal_solar_cell_0.5_μm_thick_by_direct_absorption_percent": 0.0}, "structure": {"cell": {"a": 5.486, "c": 8.988}, "sites": [["Fr", "1a", 0, 0, 0], ["U", "1b", 0, 0, 0.5], ["P", "2d", "1/3", "2/3", 0.2919], ["O", "2d", "1/3", "2/3", 0.1274], ["O", "6i", 0.182, 0.818, 0.3598]], "relaxed_in": "r²SCAN+U (U = 1 eV on uranium)", "starting_structure": "a guess, made by putting other elements into another crystal's structure, with its cell estimated from like compounds, by learned potentials and a fit to DFT's volumes"}, "ground_state": {"method": "r²SCAN+U", "program": "dft", "energy_above_hull_meV_per_atom": 0, "magnetic_order": "ferromagnetic", "kind_of_order_is_decided_in_this_method": false}, "notes_on_the_results": {"notes": ["Every transition is moved up by 1.46 eV, which makes the least direct gap 4.07 eV, as in HSE06. The band gap in HSE06 is 4.00 eV, and without phonons nothing is absorbed between the two.", "The transition across r²SCAN+U's least direct gap, at L, is forbidden or nearly so: its Kane energy 2|p|²/m is under 0.01 eV. No transition at that point up to 3.0 eV higher has a mean Kane energy of 1 eV.", "Some polarisation reaches 1 per μm at 4.31 eV, and at 4.44 eV all of them do, a spread of 0.13 eV. By axis, it is first reached at 4.31 eV across c and 4.44 eV along c.", "Up to 11 eV, the mean ε₂, smoothed by 0.1 eV, has peaks of 2.6 at 4.7 eV, 1.3 at 5.8 eV, 1.3 at 6.6 eV and 1.2 at 7.3 eV.", "The remaining notes are on the crystal's structure and ground state.", "The magnetic order is undecided, since the lowest states are too close to rank with confidence.", "The gap depends on the order: in r²SCAN+U and on the same k-points, another state, with opposed spins and no net moment, has a gap that is 0.06 eV wider."]}, "run_times": {"this_property": ["HSE06 single point with band energies, 2 runs (12 atoms, 36 k-points, bands at 3 k-points, spin-polarised): 99 s to 1.8 min each on 16 vCPUs (AMD EPYC).", "PBEsol+U single point, 2 runs (12 atoms, 18 k-points, spin-polarised): 15 to 16 s each on 4 vCPUs (Intel Xeon).", "PBEsol+U search for the lowest filling of the orbitals (12 atoms, 18 k-points, spin-polarised, light settings): 30 s on 4 vCPUs (Intel Xeon).", "r²SCAN+U single point with independent-particle optics, 2 runs (12 atoms, 240 k-points, spin-polarised): 27 s (1 k-point for the optics, 34 empty bands) and 2.9 min (58 empty bands, k·p interpolation between the k-points) on 16 vCPUs.", "Together these used 1.9 vCPU-hours."]}}